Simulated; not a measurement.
{"material": "amorphous Ga₄₀Sn₄₀In₂₀ oxide", "family": "amorphous oxide semiconductors", "design": {"base": "In", "second": "Ga", "second_percent": 40, "third": "Sn", "third_percent": 40, "fourth": null, "fourth_percent": 0}, "nominal_atomic_percent": {"Ga": 14.81, "In": 7.41, "O": 62.96, "Sn": 14.81}, "method": "One cell of this glass, which learned potentials quenched from the melt and DFT then relaxed. One cell's values scatter about the glass's. Springs kept the hot anions from pairing. So fast a quench leaves more disorder than a real glass has, and the composition may really crystallise or unmix. VASP then calculated the cells in r²SCAN+rVV10 at one k-point, without spin. A cell counts as relaxed if no force is over 0.15 eV/Å. A learned potential proposes how the ions follow a strain or a field, and directions in which it slides are pinned. That can leave one cell's modulus a fifth too high. The moduli are Voigt's averages, an upper bound. Neighbours are counted within 1.32 times the cation's usual distance to its three nearest anions, and their means are over the cations. The mean bond length averages each kind of bond's median. The formation energy is from the elements' crystals and molecules, whose runs had their own cutoff and k-meshes, with no correction. The electrons' responses are plain r²SCAN's. ε∞ is from our DFT code, by perturbation theory on a 3×3×3 mesh, with the cells as VASP had relaxed them. The ions' part of κ is VASP's, with Born charges from a finite field at one k-point. The spectrum is VASP's, of independent electrons on a 3×3×3 mesh, with the empty bands raised by HSE06's shift. Tauc's line is fitted where α is 30,000 to 200,000 per cm, and no gap is given where it ends well below the cells' lowest transitions. The index is at 633 nm, from our DFT code's ε∞, with that spectrum's dispersion.", "check_against_measurements": {"summary": "Against measurements on dense films and bulk glasses of oxides and oxynitrides, this method's mean error, and its root-mean-square error in a change, were: density 1% low and 5% (45 cases); Young's modulus 18% low and 21% (29 cases); index 1% high and 3% (34 cases); dielectric constant κ 3% low and 37% (76 cases); Tauc gap 13% low and 23% (31 cases, and 1 with no value). Over amorphous materials of all sorts, they were 1% high and 2% for 50 bond lengths, and 1% high and 13% for 53 coordination numbers. No formation energy or thermal conductivity was compared. Those cases had ε∞ from VASP's finite field at one k-point, so the index and κ with our DFT code's ε∞ haven't been compared with measurements.", "properties": {"density": {"bar": "met", "least_change_taken_as_resolved": "12%"}, "Young's modulus": {"bar": "missed, with an error in a change of 21% (23% among films), against a bar of 11% and 64% for predicting no change", "least_change_taken_as_resolved": "26%"}, "refractive index": {"bar": "missed, with an error in a change of 4.1% among films, against a bar of 3.5% and 19% for predicting no change", "least_change_taken_as_resolved": "7%"}, "dielectric constant κ": {"bar": "missed, with an error in a change of 37% (45% among films), against a bar of 15% and 90% for predicting no change", "least_change_taken_as_resolved": "57%"}, "mean bond length": {"bar": "missed, with an error in a change of 2.7% among films, against a bar of 2% and 22% for predicting no change", "least_change_taken_as_resolved": "4%"}, "mean coordination number": {"bar": "missed, with an error in a change of 13% (15% among films), against a bar of 10% and 69% for predicting no change", "least_change_taken_as_resolved": "17%"}}}, "atoms_in_the_cell": {"Ga": 14, "In": 8, "O": 63, "Sn": 15}, "density_g_per_cm3": 6.058, "youngs_modulus_gpa": 109.347, "mean_coordination": 5.324, "mean_bond_length_angstrom": 2.022, "formation_energy_ev_per_atom": -1.822, "static_dielectric_constant": 16.221, "refractive_index": 2.053, "bulk_modulus_gpa": 76.163, "shear_modulus_gpa": 43.367, "electronic_dielectric_constant": 4.021, "hse06_gap_between_levels_at_gamma_ev": 2.299, "failures": [], "structure_from_the_learned_potential": {"cubic_cell_side_angstrom": 10.874, "positions_angstrom": {"Ga": [[3.626, 4.947, 0.252], [9.442, 6.204, 0.802], [5.579, 2.954, 7.782], [9.468, 9.644, 10.191], [7.147, 7.53, 10.748], [3.487, 1.257, 6.504], [6.008, 3.475, 4.87], [1.321, 6.835, 10.5], [10.619, 7.875, 7.741], [2.225, 3.666, 2.657], [6.29, 4.418, 10.717], [1.158, 1.659, 4.793], [6.625, 5.684, 2.929], [6.857, 10.397, 1.208]], "In": [[9.567, 3.639, 3.209], [0.276, 3.957, 10.609], [4.05, 9.077, 10.641], [0.95, 8.889, 1.74], [1.862, 9.545, 5.152], [10.537, 5.42, 5.813], [6.056, 2.738, 2.038], [2.472, 7.091, 7.318]], "O": [[5.034, 7.21, 3.13], [10.179, 2.067, 10.418], [1.167, 7.681, 8.886], [1.992, 8.244, 3.46], [2.41, 4.861, 4.35], [4.635, 10.199, 2.997], [9.842, 3.432, 5.432], [9.437, 6.5, 7.259], [0.091, 10.217, 0.208], [6.051, 8.852, 0.527], [8.917, 0.991, 8.011], [7.402, 6.702, 4.443], [10.142, 5.986, 3.944], [1.898, 2.382, 6.345], [7.477, 3.035, 0.388], [0.83, 8.029, 6.246], [2.54, 8.022, 0.514], [4.214, 8.025, 8.259], [5.69, 4.772, 1.595], [0.225, 7.048, 1.085], [10.025, 4.515, 1.432], [6.013, 1.854, 3.917], [7.424, 10.329, 3.037], [6.293, 4.467, 8.795], [5.744, 0.959, 0.954], [8.084, 6.793, 2.052], [1.469, 2.719, 1.001], [6.227, 6.174, 6.72], [4.46, 3.097, 6.049], [3.927, 2.084, 8.266], [0.767, 2.914, 3.545], [6.875, 9.706, 8.018], [9.725, 9.36, 8.319], [2.784, 5.299, 1.892], [2.768, 0.677, 4.536], [7.091, 7.177, 8.907], [5.807, 9.07, 5.537], [8.234, 0.734, 5.478], [6.376, 1.762, 9.029], [5.319, 5.06, 4.31], [9.6, 1.384, 2.57], [1.367, 0.062, 2.397], [4.846, 6.166, 10.397], [10.151, 5.669, 9.854], [8.195, 0.012, 10.786], [8.901, 8.06, 10.805], [3.665, 5.326, 7.692], [8.881, 3.583, 8.433], [8.936, 9.099, 5.266], [3.735, 2.583, 2.594], [2.005, 5.139, 10.212], [6.918, 3.195, 6.453], [1.265, 5.243, 6.972], [7.505, 3.929, 3.412], [4.601, 10.437, 9.24], [9.977, 9.108, 2.874], [3.533, 7.233, 5.449], [7.722, 5.669, 10.746], [0.134, 0.148, 5.069], [5.291, 0.599, 6.253], [3.274, 0.27, 0.44], [3.034, 10.238, 6.811], [4.548, 3.346, 10.732]], "Sn": [[5.892, 10.793, 4.404], [4.994, 9.746, 7.389], [8.981, 7.585, 3.726], [3.314, 0.656, 2.446], [5.571, 7.074, 5.145], [8.23, 1.872, 9.832], [0.194, 1.15, 1.135], [4.569, 1.383, 10.106], [8.707, 2.463, 6.69], [9.326, 10.734, 3.91], [8.404, 5.557, 8.752], [3.159, 6.581, 3.472], [8.407, 10.111, 6.967], [5.301, 6.277, 8.421], [2.814, 4.216, 6.236]]}}, "structure_relaxed_by_dft": {"cubic_cell_side_angstrom": 10.868, "positions_angstrom": {"Ga": [[3.677, 4.982, 0.275], [9.448, 6.197, 0.791], [5.563, 2.942, 7.773], [9.466, 9.62, 10.187], [7.128, 7.49, 10.753], [3.464, 1.257, 6.501], [5.998, 3.492, 4.867], [1.328, 6.82, 10.494], [10.617, 7.864, 7.731], [2.22, 3.675, 2.652], [6.319, 4.37, 10.697], [1.121, 1.691, 4.812], [6.607, 5.693, 2.911], [6.855, 10.388, 1.207]], "In": [[9.547, 3.639, 3.186], [0.3, 3.946, 10.586], [4.067, 9.034, 10.632], [0.961, 8.887, 1.735], [1.857, 9.558, 5.146], [10.541, 5.417, 5.784], [6.024, 2.741, 2.044], [2.478, 7.11, 7.315]], "O": [[5.033, 7.229, 3.122], [10.181, 2.062, 10.408], [1.175, 7.688, 8.884], [1.995, 8.25, 3.463], [2.389, 4.87, 4.365], [4.62, 10.202, 3.044], [9.842, 3.414, 5.42], [9.433, 6.489, 7.231], [0.097, 10.206, 0.21], [6.053, 8.839, 0.535], [8.923, 0.983, 7.997], [7.402, 6.695, 4.439], [10.127, 5.974, 3.914], [1.875, 2.407, 6.367], [7.482, 2.999, 0.411], [0.832, 8.035, 6.229], [2.543, 8.013, 0.521], [4.229, 8.025, 8.242], [5.669, 4.779, 1.563], [0.233, 7.04, 1.097], [10.03, 4.499, 1.409], [6.005, 1.859, 3.918], [7.421, 10.317, 3.038], [6.272, 4.46, 8.787], [5.728, 0.954, 0.96], [8.059, 6.791, 2.033], [1.481, 2.707, 1.001], [6.216, 6.141, 6.698], [4.449, 3.107, 6.054], [3.906, 2.068, 8.278], [0.75, 2.928, 3.533], [6.875, 9.699, 8.023], [9.715, 9.347, 8.313], [2.796, 5.313, 1.906], [2.745, 0.709, 4.555], [7.104, 7.16, 8.891], [5.818, 9.073, 5.539], [8.198, 0.725, 5.465], [6.374, 1.755, 9.033], [5.287, 5.068, 4.29], [9.596, 1.377, 2.566], [1.364, 0.062, 2.415], [4.852, 6.244, 10.392], [10.177, 5.663, 9.83], [8.195, 0.004, 10.784], [8.897, 8.028, 10.79], [3.657, 5.333, 7.709], [8.862, 3.574, 8.424], [8.934, 9.085, 5.26], [3.742, 2.589, 2.602], [2.037, 5.127, 10.219], [6.919, 3.192, 6.445], [1.253, 5.259, 6.977], [7.486, 3.941, 3.399], [4.607, 10.421, 9.252], [9.969, 9.101, 2.858], [3.54, 7.239, 5.454], [7.739, 5.63, 10.727], [0.11, 0.162, 5.081], [5.286, 0.615, 6.267], [3.261, 0.265, 0.452], [3.03, 10.225, 6.81], [4.557, 3.344, 10.722]], "Sn": [[5.911, 10.8, 4.423], [4.993, 9.754, 7.392], [8.97, 7.581, 3.708], [3.311, 0.659, 2.455], [5.577, 7.082, 5.138], [8.234, 1.857, 9.827], [0.199, 1.145, 1.134], [4.556, 1.372, 10.109], [8.703, 2.456, 6.681], [9.318, 10.723, 3.903], [8.425, 5.554, 8.739], [3.159, 6.587, 3.485], [8.401, 10.095, 6.959], [5.308, 6.275, 8.409], [2.806, 4.231, 6.25]]}}, "run_times": ["melt and quench on the learned potential PET-MAD-S 1.6 (100 atoms): 6,092 s on 4 vCPUs (Intel Xeon).", "r²SCAN response to a field in our DFT code, 4 runs (97 to 100 atoms): 27 to 32 s each on one H100."]}